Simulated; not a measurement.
{"formula": "CsIn2NpCl6", "space_group": "R3", "property": "refractive index and optical absorption", "method": {"name": "r²SCAN+rVV10 by independent particles, moved to HSE06's gap, without excitons, local fields, phonons or spin–orbit coupling", "program": "dft", "known_error": "We have no test on magnets, and in our tests on 54 other crystals with direct gaps over 1.2 eV, it missed the refractive index measured below the gap by 3% on average."}, "notes": ["In a magnet one shift for all transitions is crude, and those within an ion's own shell, which colour many such crystals, are missing. With Np, spin–orbit coupling could lower the edge by anything from almost nothing to about 1.2 eV, and no value from this spectrum is corrected for that. If p, d or f levels of Np form a band edge, spin–orbit coupling mixes them, which can brighten a weak or forbidden transition, though not one that parity forbids, and can shrink the spread between polarisations. r²SCAN+rVV10 misplaces the f levels of Np, so the transitions from or to them are unreliable.", "Spin–orbit coupling, which is left out, splits a partly filled f shell, and may change the gap and this spectrum markedly.", "The onsets share the error of HSE06's gap. We have no test on such magnets, and in our tests on four magnetic dioxides of actinides HSE06 missed the measured gap by 0.3 eV on average.", "Coordinates of k are in the reciprocal axes of the conventional cell.", "The remaining notes are on the crystal's structure and ground state.", "A partly filled 5f shell has several states in r²SCAN, and a calculation can end in one that is up to 0.1 eV per atom above the lowest, with another gap and another ranking of the magnetic orders.", "The ground state's moments on neptunium are the spins alone, without the orbital moments that spin–orbit coupling brings. The real moments on neptunium, and their order, may be quite different, or they may vanish.", "r²SCAN puts the filled 5f levels of neptunium too high and the empty ones too low, so the real gap may be much wider than r²SCAN's, as it was by 1.5 to 2 eV in our tests of three dioxides.", "r²SCAN+rVV10 can choose the wrong magnetic order, or give one to a crystal that really has none."], "caution": "Some of these results are doubtful; see the notes after them.", "values": {"refractive_index_at_long_wavelengths": 1.81, "electronic_permittivity": 3.29, "refractive_index_at_589_nm": 1.86, "refractive_index_at_589_nm_by_polarisation": {"across c": 1.85, "along c": 1.86}, "birefringence_at_long_wavelengths": 0.006, "birefringence_at_589_nm": 0.009, "abbe_number": 27, "onset_of_direct_absorption_at_1_per_μm_eV": 3.93, "onset_above_band_gap_eV": 0.32, "onset_of_direct_absorption_at_10_per_μm_eV": 4.95, "direct_absorption_at_589_nm_per_μm": 0, "efficiency_of_an_ideal_solar_cell_0.5_μm_thick_by_direct_absorption_percent": 0.2}, "structure": {"cell": {"a": 8.076, "c": 17.9}, "sites": [["Cs", "3a", 0, 0, 0], ["In", "3a", 0, 0, 0.2464], ["In", "3a", 0, 0, 0.7661], ["Np", "3a", 0, 0, 0.5409], ["Cl", "9b", 0.0771, 0.3422, 0.1356], ["Cl", "9b", 0.1065, 0.7073, 0.3152]], "relaxed_in": "r²SCAN+rVV10", "starting_structure": "a calculated one from the Alexandria database"}, "ground_state": {"method": "r²SCAN+rVV10", "program": "dft", "energy_above_hull_meV_per_atom": 101, "magnetic_order": "ferromagnetic", "kind_of_order_is_decided_in_this_method": false}, "notes_on_the_results": {"notes": ["Every transition is moved up by 1.73 eV, which makes the least direct gap 3.66 eV, as in HSE06. The band gap in HSE06 is 3.61 eV, and without phonons nothing is absorbed between the two.", "The transition across r²SCAN+rVV10's least direct gap, at the zone-boundary point k = (0, 0, 1.5), is forbidden or nearly so: its Kane energy 2|p|²/m is under 0.01 eV. The first transition at that point whose mean Kane energy is 1 eV or more lies 2.27 eV higher.", "Some polarisation reaches 1 per μm at 3.66 eV, but from 3.97 to 4.47 eV none does, and only at 4.60 eV do they all. By axis, it is first reached at 4.60 eV across c and 3.66 eV along c. In between, the strongest absorption falls back to 0.00 per μm, at 4.20 eV.", "Up to 11 eV, the mean ε₂, smoothed by 0.1 eV, has peaks of 5.0 at 6.1 eV and 4.1 at 7.8 eV.", "A weaker band lies below the main absorption, and the onset at 1 per μm may be either's.", "The remaining notes are on the crystal's structure and ground state.", "The crystal's relaxation moved far from the starting structure.", "The magnetic order is undecided, since the lowest states are too close to rank with confidence. The spins lie 7.6 Å or more apart and hardly couple, so they would be paramagnetic at all but the lowest temperatures."]}, "run_times": {"this_property": ["HSE06 single point with band energies, 2 runs (10 atoms, 3×3×3 k-mesh, bands at 5 k-points, spin-polarised): 5.1 to 6.5 min each on 16 vCPUs (Intel Xeon).", "PBEsol+U single point, 2 runs (10 atoms, 2×2×2 k-mesh, spin-polarised): 13 s to 1.8 min each on 4 vCPUs (Intel Xeon).", "PBEsol+U search for the lowest filling of the orbitals (10 atoms, 2×2×2 k-mesh, spin-polarised, light settings): 1.9 min on 4 vCPUs (Intel Xeon).", "r²SCAN+rVV10 single point with independent-particle optics, 2 runs (10 atoms, 6×6×6 k-mesh, spin-polarised): 52 s (1 k-point for the optics, 33 empty bands) and 10 min (71 empty bands, k·p interpolation between the k-points) on 16 vCPUs.", "Together these used 6.3 vCPU-hours."]}}